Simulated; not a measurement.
{"material": "amorphous Nb₄₆Hf₃₃Ti₂₁ oxide", "family": "optical oxide films and glasses", "design": {"base": "Nb", "second": "Ti", "second_percent": 21, "third": "Hf", "third_percent": 33, "fourth": null, "fourth_percent": 0}, "nominal_atomic_percent": {"Hf": 10.22, "Nb": 14.24, "O": 69.04, "Ti": 6.5}, "method": "One cell of this glass, which learned potentials quenched from the melt and DFT then relaxed. One cell's values scatter about the glass's. Springs kept the hot anions from pairing. So fast a quench leaves more disorder than a real glass has, and the composition may really crystallise or unmix. VASP then calculated the cells in r²SCAN+rVV10 at one k-point, without spin. A cell counts as relaxed if no force is over 0.15 eV/Å. A learned potential proposes how the ions follow a strain or a field, and directions in which it slides are pinned. That can leave one cell's modulus a fifth too high. The moduli are Voigt's averages, an upper bound. Neighbours are counted within 1.32 times the cation's usual distance to its three nearest anions, and their means are over the cations. The mean bond length averages each kind of bond's median. The formation energy is from the elements' crystals and molecules, whose runs had their own cutoff and k-meshes, with no correction. The electrons' responses are plain r²SCAN's. The spectrum is of independent electrons on a finer mesh, with the empty bands raised by HSE06's shift. Tauc's line is fitted where α is 30,000 to 200,000 per cm, and no gap is given where it ends well below the cells' lowest transitions. The index is at 633 nm, from ε∞ in a finite field, with that spectrum's dispersion.", "check_against_measurements": {"summary": "Against measurements on dense films and bulk glasses of oxides and oxynitrides, this method's mean error, and its root-mean-square error in a change, were: density 1% low and 5% (45 cases); Young's modulus 18% low and 21% (29 cases); index 1% high and 3% (34 cases); dielectric constant κ 3% low and 37% (76 cases); Tauc gap 13% low and 23% (31 cases, and 1 with no value). Over amorphous materials of all sorts, they were 1% high and 2% for 50 bond lengths, and 1% high and 13% for 53 coordination numbers. No formation energy or thermal conductivity was compared.", "properties": {"density": {"bar": "met", "least_change_taken_as_resolved": "12%"}, "Young's modulus": {"bar": "missed, with an error in a change of 21% (23% among films), against a bar of 11% and 64% for predicting no change", "least_change_taken_as_resolved": "26%"}, "refractive index": {"bar": "missed, with an error in a change of 4.1% among films, against a bar of 3.5% and 19% for predicting no change", "least_change_taken_as_resolved": "7%"}, "dielectric constant κ": {"bar": "missed, with an error in a change of 37% (45% among films), against a bar of 15% and 90% for predicting no change", "least_change_taken_as_resolved": "57%"}, "Tauc gap": {"bar": "missed, with an error in a change of 23%, against a bar of 9% and 39% for predicting no change", "least_change_taken_as_resolved": "26%"}, "mean bond length": {"bar": "missed, with an error in a change of 2.7% among films, against a bar of 2% and 22% for predicting no change", "least_change_taken_as_resolved": "4%"}, "mean coordination number": {"bar": "missed, with an error in a change of 13% (15% among films), against a bar of 10% and 69% for predicting no change", "least_change_taken_as_resolved": "17%"}}}, "atoms_in_the_cell": {"Hf": 10, "Nb": 14, "O": 69, "Ti": 7}, "density_g_per_cm3": 6.046, "youngs_modulus_gpa": 100.228, "mean_coordination": 5.935, "mean_bond_length_angstrom": 2.011, "formation_energy_ev_per_atom": -3.217, "static_dielectric_constant": 26.024, "refractive_index": 2.257, "tauc_gap_ev": 4.163, "bulk_modulus_gpa": 82.228, "shear_modulus_gpa": 38.643, "electronic_dielectric_constant": 4.849, "hse06_gap_between_levels_at_gamma_ev": 4.25, "failures": [], "structure_from_the_learned_potential": {"cubic_cell_side_angstrom": 10.778, "positions_angstrom": {"Hf": [[2.159, 9.416, 1.314], [9.291, 1.381, 8.145], [5.145, 8.796, 6.469], [7.855, 3.594, 4.815], [10.557, 3.98, 6.511], [5.424, 5.97, 4.695], [2.686, 3.175, 5.393], [3.298, 1.12, 2.837], [2.83, 4.7, 10.212], [8.005, 10.312, 0.532]], "Nb": [[10.084, 4.802, 9.633], [2.272, 8.861, 8.348], [5.506, 8.792, 2.099], [5.746, 2.204, 7.59], [9.702, 9.505, 5.073], [7.598, 7.236, 10.291], [6.496, 0.581, 4.802], [4.578, 0.878, 10.689], [0.18, 0.967, 0.473], [2.184, 1.542, 8.253], [8.205, 6.374, 6.558], [0.395, 4.298, 2.677], [2.648, 6.395, 2.169], [6.199, 4.211, 10.022]], "O": [[5.712, 0.043, 6.498], [9.131, 3.535, 3.043], [0.188, 8.651, 8.657], [6.319, 3.889, 8.022], [4.467, 2.116, 1.406], [0.433, 2.136, 2.153], [9.457, 10.381, 7.158], [1.696, 4.752, 6.471], [4.178, 10.26, 1.379], [3.618, 3.071, 3.463], [6.254, 0.198, 10.563], [8.088, 4.08, 10.105], [1.191, 2.301, 6.824], [0.678, 3.439, 4.429], [2.084, 10.451, 7.224], [9.401, 6.485, 10.254], [9.192, 0.723, 1.764], [1.364, 5.728, 3.488], [5.025, 0.452, 3.706], [1.876, 4.451, 1.438], [3.502, 8.118, 2.384], [1.03, 5.295, 9.509], [2.938, 6.494, 0.366], [4.094, 4.613, 5.62], [9.343, 7.919, 6.301], [2.396, 8.961, 10.168], [4.205, 8.699, 8.13], [6.681, 7.502, 5.972], [5.892, 7.577, 3.431], [9.276, 5.128, 5.3], [2.618, 1.222, 4.819], [2.046, 10.262, 3.198], [6.307, 2.412, 5.719], [3.778, 5.172, 8.531], [7.47, 5.936, 1.096], [1.004, 7.726, 1.786], [9.808, 5.761, 2.312], [10.125, 3.945, 0.644], [7.72, 9.962, 4.926], [6.715, 3.391, 1.187], [4.657, 4.511, 0.477], [7.963, 7.238, 8.275], [5.229, 2.467, 9.623], [2.168, 0.776, 0.856], [10.212, 3.178, 8.515], [7.82, 1.691, 3.896], [6.854, 10.054, 2.256], [8.169, 9.157, 9.602], [2.41, 2.815, 9.583], [3.647, 0.435, 9.153], [8.634, 8.368, 1.072], [0.651, 0.898, 9.287], [10.23, 0.468, 4.48], [3.716, 9.371, 5.225], [2.08, 7.216, 7.535], [3.786, 2.271, 7.115], [0.725, 9.102, 5.393], [6.322, 4.307, 3.535], [9.072, 2.603, 6.239], [7.329, 1.363, 8.168], [6.236, 6.057, 9.608], [4.2, 7.006, 5.931], [4.214, 5.546, 2.916], [6.07, 8.167, 0.47], [9.538, 5.381, 7.731], [9.61, 8.426, 3.564], [6.887, 5.092, 5.866], [0.159, 9.985, 0.83], [9.164, 0.908, 10.155]], "Ti": [[9.965, 7.553, 2.017], [5.003, 3.832, 2.26], [9.35, 8.763, 8.128], [8.308, 4.389, 1.336], [3.154, 5.795, 6.963], [9.67, 1.626, 3.217], [2.181, 10.198, 5.126]]}}, "structure_relaxed_by_dft": {"cubic_cell_side_angstrom": 10.751, "positions_angstrom": {"Hf": [[2.128, 9.379, 1.294], [9.322, 1.385, 8.101], [5.151, 8.8, 6.385], [7.826, 3.582, 4.831], [10.542, 3.996, 6.505], [5.401, 5.934, 4.66], [2.675, 3.162, 5.357], [3.234, 1.138, 2.804], [2.831, 4.667, 10.176], [7.96, 10.328, 0.541]], "Nb": [[10.066, 4.826, 9.612], [2.314, 8.845, 8.32], [5.477, 8.833, 2.141], [5.718, 2.064, 7.596], [9.654, 9.442, 5.068], [7.579, 7.234, 10.317], [6.47, 0.6, 4.745], [4.492, 0.858, 10.651], [0.16, 0.977, 0.438], [2.171, 1.535, 8.182], [8.167, 6.36, 6.576], [0.406, 4.288, 2.665], [2.652, 6.375, 2.136], [6.191, 4.177, 9.938]], "O": [[5.632, 0.104, 6.474], [9.122, 3.514, 3.049], [0.221, 8.644, 8.658], [6.357, 3.795, 8.001], [4.444, 2.107, 1.384], [0.494, 2.106, 2.159], [9.456, 10.34, 7.148], [1.707, 4.729, 6.466], [4.137, 10.24, 1.393], [3.586, 3.077, 3.44], [6.181, 0.182, 10.551], [8.091, 4.123, 10.081], [1.135, 2.29, 6.782], [0.641, 3.416, 4.417], [2.048, 10.431, 7.186], [9.405, 6.509, 10.337], [9.191, 0.751, 1.758], [1.39, 5.703, 3.486], [4.963, 0.453, 3.687], [1.892, 4.436, 1.419], [3.474, 8.098, 2.37], [1.044, 5.31, 9.51], [2.974, 6.476, 0.339], [4.079, 4.61, 5.57], [9.329, 7.888, 6.324], [2.464, 8.941, 10.138], [4.239, 8.72, 8.063], [6.712, 7.509, 5.996], [5.821, 7.648, 3.517], [9.232, 5.117, 5.311], [2.568, 1.217, 4.788], [1.995, 10.245, 3.161], [6.301, 2.394, 5.716], [3.821, 5.104, 8.5], [7.464, 5.954, 1.17], [0.985, 7.682, 1.73], [9.79, 5.736, 2.345], [10.115, 3.942, 0.668], [7.661, 9.929, 4.983], [6.699, 3.379, 1.146], [4.644, 4.465, 0.448], [7.935, 7.186, 8.318], [5.193, 2.422, 9.574], [2.186, 0.769, 0.789], [10.208, 3.194, 8.519], [7.82, 1.682, 3.894], [6.841, 10.096, 2.295], [8.152, 9.144, 9.6], [2.403, 2.774, 9.565], [3.657, 0.432, 9.035], [8.588, 8.402, 1.101], [0.606, 0.892, 9.219], [10.201, 0.428, 4.475], [3.673, 9.33, 5.17], [2.116, 7.188, 7.54], [3.736, 2.284, 7.056], [0.708, 9.041, 5.384], [6.317, 4.272, 3.521], [9.06, 2.592, 6.247], [7.339, 1.297, 8.134], [6.205, 6.04, 9.651], [4.231, 6.985, 5.939], [4.24, 5.539, 2.872], [6.061, 8.178, 0.525], [9.574, 5.413, 7.734], [9.574, 8.373, 3.55], [6.847, 5.086, 5.868], [0.149, 9.964, 0.778], [9.12, 0.946, 10.132]], "Ti": [[9.919, 7.51, 1.978], [4.999, 3.814, 2.219], [9.35, 8.743, 8.142], [8.289, 4.389, 1.346], [3.185, 5.767, 6.952], [9.692, 1.632, 3.228], [2.137, 10.163, 5.087]]}}, "run_times": ["melt and quench on the learned potential PET-MAD-S 1.6 (with VASP's single points, to correct its pressure), 6 runs (97 to 100 atoms): 5,981 to 18,833 s each on 4 vCPUs (AMD EPYC).", "r²SCAN+rVV10 relaxation in VASP, 6 runs (97 to 100 atoms): 315 to 3,572 s each on 16 vCPUs (AMD EPYC, Intel Xeon).", "r²SCAN response to a field in VASP, 4 runs (97 to 100 atoms): 1,879 to 3,995 s each on 16 vCPUs (AMD EPYC, Intel Xeon).", "r²SCAN+rVV10 force constants in VASP, 4 runs (97 to 100 atoms): 872 to 1,062 s each on 16 vCPUs (AMD EPYC).", "r²SCAN+rVV10 elastic constants in VASP, 6 runs (97 to 100 atoms): 962 to 2,065 s each on 16 vCPUs (AMD EPYC, Intel Xeon).", "HSE06 levels in VASP, 4 runs (97 to 100 atoms): 271 to 366 s each on 16 vCPUs (AMD EPYC, Intel Xeon).", "r²SCAN optical spectrum in VASP, 4 runs (97 to 100 atoms): 655 to 792 s each on 16 vCPUs (Intel Xeon).", "r²SCAN response to a field in VASP (again, by damped steps, as the Born charges had missed their sum rule) (97 atoms): 6,928 s on 16 vCPUs (AMD EPYC)."]}